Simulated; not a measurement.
{"formula": "CaV2O5", "space_group": "Pmmn", "property": "Bader charges", "method": {"name": "r²SCAN+U (U = 1 eV on V), with Bader's analysis of the density", "program": "our DFT code", "known_error": "In our tests on over 100 crystals, our DFT code's and VASP's mean charges of an element differed by 0.01 e in the median, and by about 0.3 e at most, in perchlorates, where our DFT code's match a calculation with all the electrons."}, "notes": ["Sites are numbered by element in the order of the structure's list, and are given only where an element's atoms differ by 0.05 e or more.", "A Bader charge is not an oxidation state: in a salt it's usually smaller, and in an alloy it also counts how the atoms share the space.", "Our own script averages the atoms' charges, and gives any maximum of the density on a bond between two like atoms of a non-metal or metalloid to those atoms.", "The remaining notes are on the crystal's structure and ground state.", "r²SCAN+U can choose the wrong magnetic order, or give one to a crystal that really has none.", "A U can give moments to a compound with one d electron that really has none, as it does the metal SrVO₃, and VO₂, whose ions really pair."], "values": {"mean_charges_e": {"Ca": 1.64, "V": 2.13, "O": -1.18}, "charges_of_unlike_sites_e": {"O1": -1.28, "O2": -1.25, "O3": -1.07}, "mean_basin_volumes_Å3": {"Ca": 11.8, "V": 7.8, "O": 14.5}}, "structure": {"origin_choice": 2, "cell": {"a": 3.57, "b": 11.334, "c": 4.94}, "sites": [["Ca", "2a", 0.25, 0.25, 0.1527], ["V", "4e", 0.25, 0.5966, 0.3876], ["O", "2b", 0.25, 0.75, 0.546], ["O", "4e", 0.25, 0.0745, 0.4645], ["O", "4e", 0.25, 0.624, 0.0597]], "relaxed_in": "r²SCAN+U (U = 1 eV on V)", "starting_structure": "a calculated one from the Materials Project"}, "ground_state": {"method": "r²SCAN+U", "program": "our DFT code", "energy_above_hull_meV_per_atom": 0, "magnetic_order": "antiferromagnetic"}, "run_times": {"this_property": ["Our DFT code, r²SCAN+U single point with Bader charges (16 atoms, 216 k-points, spin-polarised): 34 s on 16 vCPUs (Intel Xeon)."]}}